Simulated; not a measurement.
{"formula": "La3IrAu", "space_group": "Cmcm", "property": "Mössbauer parameters", "of": {"nucleus": "197Au"}, "method": {"name": "r²SCAN", "program": "dft", "known_error": "Those of linear gold(I) were 11 to 38% too small, and those of square-planar gold(III) up to 1.9 mm/s off, most of all where the measured one is near zero."}, "notes": ["Spin–orbit coupling is left out, which can move the gradients at and beside Ir and Au. In our tests it moved some heavy elements' by next to nothing, and Bi's in Bi₂Se₃ by over half.", "The line was fitted to shifts from −1.47 to +2.45 mm/s, so one outside that range may be further off."], "values": {"sites": {"Au": {"isomer_shift_mm_per_s": null, "quadrupole_splitting_mm_per_s": -2.82, "Vzz_1e21_V_per_m2": -26.5, "asymmetry": 0.12, "Vzz_axis": "along c"}}}, "structure": {"cell": {"a": 4.207, "b": 13.44, "c": 10.76}, "sites": [["La", "4c", 0, 0.0822, 0.25], ["La", "8f", 0, 0.3638, 0.0599], ["Ir", "4a", 0, 0, 0], ["Au", "4c", 0, 0.7497, 0.25]], "relaxed_in": "r²SCAN", "starting_structure": "a calculated one from the Alexandria database"}, "ground_state": {"method": "r²SCAN", "program": "dft", "energy_above_hull_meV_per_atom": 12, "magnetic_order": "none"}, "notes_on_the_results": {"notes": ["The parameters are for atoms at rest. Velocities are for the γ ray of 77.3 keV. The splitting has the sign of eQVzz, for the ground level's tabulated quadrupole moment Q of +547 mb (Stone, IAEA, INDC(NDS)-0833, 2021).", "At Au the isomer shift comes out as +7.34 mm/s.", "By Löwdin's projections in the DFT code, Au's d orbitals hold 9.60 electrons, and dxy + dx²−y² − (dxz + dyz)/2 − dz² is −0.01, with z along the axis of Vzz. These counts move charge from anions to cations, so they compare only between sites with like neighbours, and to about 0.03 electron. A positive imbalance makes Vzz more positive, but uneven p orbitals, which aren't counted, often outweigh it.", "The isomer shift is against a source in Pt, from the density at the nucleus by a straight line that is fitted to the measured shifts of 12 sites. It misses those by nearly a fifth of their range, so the shift isn't given as a value."]}, "run_times": {"this_property": ["r²SCAN single point with electric field gradients (10 atoms, 1,280 k-points): 5.7 min on 4 vCPUs (Intel Xeon).", "r²SCAN single point with electric field gradients on a coarser k-mesh as a check (10 atoms, 600 k-points): 2.5 min on 4 vCPUs (Intel Xeon).", "r²SCAN single point (10 atoms, 288 k-points): 47 s on 4 vCPUs (AMD EPYC).", "Together these used 36 vCPU-minutes."]}}